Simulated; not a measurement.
{"film": "amorphous In–Ga–Zn oxide (In:Ga:Zn = 10:1:1)", "defect": "one added H", "series": "Added H atoms in amorphous In–Ga–Zn oxide (In:Ga:Zn = 10:1:1), from site to site", "method": "Plane-wave PAW DFT in our DFT code, at the one k-point (¼, ¼, ¼) and at the film's own fixed lattice. r²SCAN found the structures, with the middle of a smooth cutoff at 330 eV in the searches and then at 540 eV. HSE06, DD-PBE0 and HISS are single points at those structures, at 510 eV. DD-PBE0 has 1/ε∞ = 0.25 of exact exchange, by the film's calculated ε∞, and HISS is a double range-separated hybrid. An even number of electrons was relaxed without spin, and then tested for a lower magnetic state in r²SCAN, but in the hybrids only at saddles with a narrow gap. \"HSE06, relaxed\" is no single point, but has each structure converged again in HSE06. At each charge DFT relaxed starting structures about the site, and for a full shell that stayed there a learned potential proposed more. The lowest form at the site was taken, which needn't be the lowest in the cell. Where hops were searched, it then settled, step by step, into any lower minimum that it reaches with its electrons kept, either over less than 0.2 eV or, if that minimum is no hop away, by a way no higher than its lowest hop. Values are for the settled form unless they say otherwise. H was searched throughout one sphere, of radius 3.5 Å about an O, so its forms lie at different places. At +1 it's a hydroxyl. At −1 it was searched as H⁻ on metal, and separately as a hydroxyl beside two electrons that metals trap within 4.2 Å of the H, and a level takes the lower of those in each method unless it says otherwise. That second search mostly began by drawing two metals together as the O between them made way. It had no learned potential, hops or settling, so how fast its form arises is unknown, and charge 0 wasn't started from it. A hop moves an O or H by over 1.5 Å to another site, or changes what an H is bonded to. It keeps any trapped electrons at every minimum and saddle on its way, and in r²SCAN has a barrier back of at least 0.15 eV. Its barrier is r²SCAN's highest saddle over the start, with no zero-point energy or correction for images. Where it has several, those within 0.1 eV of that one were tested too, and some lower ones, as where its prefactor is large. Its rate adds the waiting time over any of them that lengthens the wait by a quarter or more in some method. An untested one may still be the slowest. A rate is along that one way, and counts no time in any minimum but the start. A hop's end may fall further. A single hop may be undone, so these aren't the activation energies of diffusion. Climbing-image nudged elastic bands (NEBs) ran towards the likeliest neighbouring minima. A saddle was sought at each hump, and any that converged was relaxed down both sides, until saddles, or NEBs with no hump, joined the two ends, or a few rounds had run. The lowest hops found are given, with each sort of end in turn. Rates are from harmonic transition-state theory with quantum modes and no thermal expansion, times Skodje and Truhlar's tunnelling factor for a parabolic barrier. A prefactor is one saddle's rate divided by exp(−barrier/kT), so it includes the zero-point energy, which the barrier leaves out. Every method's rate has r²SCAN's prefactor, in which any other mode within 15 cm⁻¹ of zero counts as 15. The modes are the whole cell's, at the lower cutoff. Structures and charges are r²SCAN's. In, Ga and Zn count as bonded to O within 2.65, 2.35 and 2.5 Å, and to H within 2.45, 2.2 and 2.25. A bond to O is broken or made if it passes that by 0.15 Å on both sides. Coordinates are in Å from the O, the vacant site, the H or the middle of two H.", "film's_making": "The film is modelled by 7 cubic, periodic and stoichiometric cells of 177 atoms, with no surface and no hydrogen of their own. A learned potential cooled each from a melt, at 30 K/ps from 1,900 to 700 K, at no pressure. Most compositions were cooled more slowly, but those like this one then tend to crystallise. 1 more of this film's cells was dropped for beginning to crystallise. r²SCAN relaxed the cells to zero pressure, though a cube keeps a shear stress of about 1 GPa, and aged them: it put a vacancy (neutral, and +2) or a proton at each O, or a hydride beside each metal atom, relaxed, undid that and relaxed again, and kept any form that was over 0.04 eV lower with no O–O or metal–metal bond. A wider search can still find lower ones. A sputtered or ALD film isn't made so, and its structure may differ.", "known_errors": "At 34 sites r²SCAN's search was repeated with twice the effort and another seed. Of their 50 lowest barriers, 37 stayed within 0.05 eV. The rest moved by a median of 24%, and three several-fold, mostly as the defect began in another form. At the full cutoff and with opposite finite differences, 12 hops' r²SCAN prefactors moved by 0.08 of a decade (root mean square; 20%), but the harmonic approximation itself wasn't tested. Converged again in cells eight times as large, in r²SCAN at the lower cutoff, 61 barriers moved by 0.10 eV (root mean square; 12% of their mean), and most where the defect rearranges the film widely. Nine more had saddles whose filled level lay over r²SCAN's conduction edge or within 0.3 eV of it, and at least four of those ionised. Even with their electrons kept at the defect, the nine fell by 25% on average (17% in HSE06 at those structures), and two by over 75%. At the same structures, 31 r²SCAN barriers differed in VASP by 0.05 eV (root mean square; 6%). Against the RPA at the same structures, 36 barriers of defects with H were on average 12% lower in r²SCAN, and 7 to 8% in HSE06 and DD-PBE0, while HISS's scattered by 12%. For 24 of bare vacancies, the root mean square difference was 5% in HSE06 and DD-PBE0, 10% in r²SCAN and 14% in HISS. ", "lab_check": "We found no measurement of single hops in a film, or of H⁻'s, so only H⁺'s long-range diffusion was tested. For H⁺ in crystalline In₂O₃, HSE06's diffusivity at 450 °C was 6 times the measured one, within our bar of 30 times, but its activation energy was 44% (0.21 eV) too high, which misses our bar of 25%. In amorphous InGaZnO₄, HSE06's diffusivity (a geometric mean of eight cells) was off from four measured ones by a factor of 12 (from the logarithms' root mean square), within the bar of 30, being about 12 times too low at 100 °C and 19 times too high at 400. Its activation energy was 54% (0.44 eV) over the slope through those four, which misses the bar of 25%, and the other methods' were 46 to 68% over. The search was widened after the first comparison, in which HSE06 had a factor of 14 and 61%. The four are from one study, by way of a later paper's figure, of films rich in H whose ratio we took to be 1:1:1, and don't lie on one line: deuterium's slope up to 200 °C is 0.89 eV, and H's from 300 °C is 1.29. In crystalline ZnO, where we set no bar as measured slopes disagree, HSE06's diffusivity at 300 °C was about 85 times two measured ones, which traps may lower. Models of films' anneals and transistors' drift that were built on like calculations have missed their tests against measurements.", "cell": {"atoms": "In60 Ga6 Zn6 O105", "side_Å": 13.43, "film's_density_g/cm³": 6.57}, "site": "cell 7, site 153, an O that was chosen at random, apart from its cell's others", "note_on_the_runs": "A run of rough relaxations has up to four, with the time of all and the steps of the longest.", "run_times": ["rough r²SCAN relaxations of a search, in our DFT code, 9 runs (178 atoms): 97 to 546 s each on 8 vCPUs (AMD EPYC, Intel Xeon).", "rough r²SCAN bands, with their saddles and descents, in our DFT code, 44 runs (178 atoms): 131 to 3,192 s each on 8 vCPUs (AMD EPYC, Intel Xeon).", "r²SCAN saddle search and single point, in our DFT code, 5 runs (178 atoms): 264 to 845 s each on 8 vCPUs (AMD EPYC, AMD EPYC 9755, Intel Xeon).", "single points in HSE06, DD-PBE0, HISS, with the search for lower states, in our DFT code, 8 runs (178 atoms): 43 to 62 s each on one H100.", "HSE06 saddle search and single point, in our DFT code, 4 runs (178 atoms): 47 to 76 s each on one H100.", "r²SCAN relaxation and single point, in our DFT code, 4 runs (178 atoms): 258 to 589 s each on 8 vCPUs (AMD EPYC, Intel Xeon).", "HSE06 relaxation and single point, in our DFT code, 4 runs (178 atoms): 24 to 29 s each on one H100.", "the whole cell's rough r²SCAN force constants, by finite differences, in our DFT code, 8 runs (178 atoms): 219 to 266 s each on one H100.", "rough r²SCAN relaxations of a search, in our DFT code, 6 runs (178 atoms): 191 to 2,286 s each on 4 vCPUs (AMD EPYC, Intel Xeon).", "single points in r²SCAN, HSE06, DD-PBE0, HISS, with the search for lower states, in our DFT code, 3 runs (178 atoms): 50 to 82 s each on one H100."]}